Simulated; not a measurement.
{"formula": "NaZnZr2F11", "space_group": "C2/m", "property": "pair of antisites", "of": {"defect": "Na and Zn on each other's sites", "charge": 0}, "method": {"name": "r²SCAN supercell, relaxed in a fixed cell", "program": "dft", "known_error": "It wasn't checked against measurement; in our tests larger cells changed it by up to 0.52 eV, and may change it by more where the two atoms aren't neighbours or leave their sites."}, "notes": ["Two nearby atoms of unlike elements, from among Na, Zn and Zr, were exchanged in a supercell of 75 atoms that repeats every 10.3 Å, and all atoms were relaxed in the fixed cell.", "Only the neutral defect was calculated, though in a crystal with a gap a charged one may cost less.", "The remaining notes are on the crystal's structure and ground state.", "The gap of a halide in r²SCAN is typically 25 to 35% too narrow, by our tests."], "structure": {"cell": {"a": 9.111, "b": 6.712, "c": 7.77, "beta": 116.36}, "sites": [["Na", "2a", 0, 0, 0], ["Zn", "2c", 0, 0, 0.5], ["Zr", "4i", 0.4935, 0, 0.764], ["F", "2d", 0, 0.5, 0.5], ["F", "4g", 0, 0.3277, 0], ["F", "4i", 0.2456, 0, 0.6506], ["F", "4i", 0.2673, 0, 0.1068], ["F", "8j", 0.0171, 0.2043, 0.3133]], "relaxed_in": "r²SCAN", "starting_structure": "a measured one from the Crystallography Open Database"}, "values": {"energy_to_exchange_two_nearby_atoms_eV": 0.74}, "ground_state": {"method": "r²SCAN", "program": "dft", "energy_above_hull_meV_per_atom": 4, "magnetic_order": "none"}, "notes_on_the_results": {"notes": ["The cheapest pair is Na–Zn (3.88 Å), whose exchange takes 0.74 eV.", "The mean distance to the atoms that were nearest to each site goes from 2.20 to 2.09 Å with Zn on Na's site (4 F, which end at 2.01 to 2.20 Å) and from 2.04 to 2.20 Å with Na on Zn's site (6 F). The distances that shorten by 0.4 Å or more, to under 3.6 Å, are 1 Na–Na from 3.88 to 3.47 Å, 2 F–Zn from 2.74 to 2.04 Å, 1 Na–Zn from 3.88 to 3.38 Å, 1 F–Zn from 4.22 to 3.58 Å and 2 F–F from 3.59 to 3.09 Å.", "The crystal's gap in r²SCAN is 6.41 eV, and the swap leaves no level deep in it, and no free electrons or holes.", "The swap is set against the supercell relaxed without it, which lies 0.06 eV under the undistorted crystal. A learned potential (PET-OMat) gave DFT its first guesses. It finds the crystal itself ready to distort, as DFT does, so it didn't look for other minima, and one may be lower. Also relaxed: Zn–Zr (3.95 Å), 1.14 eV higher. Further pairs were relaxed only with that potential, which puts Zn–Zr (4.03 Å), Na–Zr (3.81 Å) and Na–Zr (4.14 Å) higher, though it can misrank them."]}, "run_times": {"this_property": ["The learned potential PET-OMat, relaxations of a supercell with an antisite pair (75 atoms, 5 defect positions): 2.5 min on 16 vCPUs (AMD EPYC).", "r²SCAN relaxation in a fixed cell, 3 runs (75 atoms, 8 k-points): from 50 s (7 steps) to 73 s (9 steps) on 16 vCPUs (Intel Xeon), summing to 3.1 min.", "r²SCAN single point, 6 runs (75 atoms): from 32 s to 76 s (both of those: 18 k-points) on 16 vCPUs (Intel Xeon), summing to 5.1 min.", "r²SCAN single point, 2 runs (15 atoms): 12 s (40 k-points) and 19 s (90 k-points) on 4 vCPUs (Intel Xeon).", "Together these used 2.9 vCPU-hours.", "Its runs, timed or not, include those on the perfect crystal."]}}